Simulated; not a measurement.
{"formula": "Tl2CS3", "space_group": "C2/c", "property": "phonon spectrum", "method": {"name": "harmonic phonons by finite displacements in r²SCAN+rVV10", "program": "The DFT code for the forces and phonopy 4.13 for the interpolation, with our own scripts for the force constants and sums", "known_error": "In our tests of r²SCAN on insulators without moments, the highest optical frequency at Γ, without any longitudinal shift, was typically 1.3% from the measured one (91 crystals) and the entropy at 298 K 1.2% (62), with nine in ten within about 6 and 4%, but one soft polar mode was 30% too low."}, "notes": ["The force constants are from frozen waves at 6 distinct wavevectors, on a superlattice that is at least 12 Å across.", "The LO–TO splitting is from Born charges and ε∞ found by perturbation theory with r²SCAN.", "The optical frequencies at Γ are without the shift of the longitudinal modes.", "The sums over the modes are given whether or not the crystal survives to each temperature, and leave out anharmonicity and thermal expansion.", "An instability between the calculated wavevectors could be missed, as could a weak one to a uniform strain.", "The Debye temperature is that of a Debye spectrum with the same mean frequency, and can lie far from the usual one, which rests on the sound waves.", "The dispersion's lines are in the reciprocal axes of the conventional cell, and run from Γ up to the wave that doubles the primitive cell. A point with * is interpolated, which is least sure for the lowest branches, and can make a real mode imaginary. At ζ = 0 the longitudinal modes have their shift for that direction.", "Wavevectors q are in the reciprocal axes of the conventional cell.", "The vibrations are calculated without spin–orbit coupling, which can shift them with such heavy atoms.", "The remaining notes are on the crystal's structure and ground state.", "The gap in r²SCAN+rVV10 is typically 20 to 30% too narrow, by our tests."], "structure": {"cell": {"a": 11.365, "b": 6.227, "c": 9.114, "beta": 118.24}, "sites": [["Tl", "8f", 0.1614, 0.1761, 0.13], ["C", "4e", 0, 0.5456, 0.25], ["S", "4e", 0, 0.8219, 0.25], ["S", "8f", 0.1127, 0.4064, 0.4213]], "relaxed_in": "r²SCAN+rVV10", "starting_structure": "a calculated one from the Materials Project"}, "values": {"has_imaginary_modes": false, "highest_frequency_cm-1": 919, "optical_frequencies_at_gamma_cm-1": [31, 32, 37, 38, 39, 43, 46, 52, 54, 77, 81, 81, 85, 88, 96, 100, 103, 119, 137, 137, 147, 310, 313, 316, 321, 497, 501, 510, 514, 887, 889, 900, 916], "highest_longitudinal_frequency_at_gamma_cm-1": 919, "frequencies_at_zone_boundary_cm-1": {"q = (0, 0, 1/2)": [18, 18, 27, 27, 38, 38, 41, 41, 43, 43, 53, 53, 80, 80, 83, 83, 91, 91, 116, 116, 123, 123, 153, 153, 312, 312, 319, 319, 499, 499, 512, 512, 897, 897, 911, 911], "q = (1, 0, 1/2)": [20, 20, 34, 34, 37, 37, 40, 40, 48, 48, 60, 60, 86, 86, 95, 95, 102, 102, 111, 111, 132, 132, 151, 151, 313, 313, 319, 319, 500, 500, 512, 512, 889, 889, 901, 901], "q = (1/2, 1/2, 0)": [20, 22, 26, 29, 36, 37, 41, 43, 45, 51, 56, 59, 82, 85, 88, 100, 101, 104, 105, 121, 122, 142, 146, 150, 310, 312, 315, 316, 498, 500, 511, 512, 892, 900, 908, 910], "q = (1/2, 1/2, 1/2)": [22, 22, 27, 31, 32, 38, 41, 45, 46, 48, 57, 60, 82, 85, 90, 91, 105, 106, 108, 120, 120, 132, 146, 160, 311, 312, 314, 317, 494, 502, 511, 513, 894, 902, 905, 909], "q = (1, 0, 0)": [23, 24, 30, 32, 32, 37, 40, 42, 44, 50, 59, 69, 79, 80, 94, 96, 99, 104, 107, 122, 137, 138, 151, 152, 313, 316, 317, 317, 495, 504, 511, 513, 889, 896, 898, 905]}, "dispersion_cm-1": {"(ζ, 0, 0)": {"ζ = 0": [0, 0, 0, 31, 32, 38, 39, 39, 43, 46, 52, 54, 79, 81, 85, 88, 91, 100, 103, 119, 123, 137, 137, 149, 310, 313, 317, 321, 499, 501, 511, 514, 889, 900, 902, 916], "ζ = 1/2*": [20, 22, 28, 29, 33, 38, 40, 41, 47, 48, 51, 60, 84, 85, 86, 86, 95, 100, 107, 121, 135, 137, 137, 150, 311, 315, 318, 319, 498, 501, 512, 513, 889, 898, 904, 908], "ζ = 1": [23, 24, 30, 32, 32, 37, 40, 42, 44, 50, 59, 69, 79, 80, 94, 96, 99, 104, 107, 122, 137, 138, 151, 152, 313, 316, 317, 317, 495, 504, 511, 513, 889, 896, 898, 905]}, "(0, ζ, 0)": {"ζ = 0": [0, 0, 0, 31, 33, 37, 38, 39, 43, 46, 52, 57, 77, 81, 85, 88, 96, 97, 103, 116, 119, 137, 137, 147, 310, 314, 316, 321, 497, 501, 511, 514, 887, 889, 916, 919], "ζ = 1/2*": [17, 22, 28, 32, 37, 40, 43, 43, 45, 46, 56, 60, 81, 86, 94, 98, 100, 101, 109, 119, 128, 139, 144, 151, 311, 313, 314, 316, 494, 503, 510, 513, 897, 898, 904, 911], "ζ = 1": [23, 24, 30, 32, 32, 37, 40, 42, 44, 50, 59, 69, 79, 80, 94, 96, 99, 104, 107, 122, 137, 138, 151, 152, 313, 316, 317, 317, 495, 504, 511, 513, 889, 896, 898, 905]}, "(0, 0, ζ)": {"ζ = 0": [0, 0, 0, 31, 32, 37, 38, 39, 43, 46, 52, 54, 78, 81, 85, 88, 89, 100, 103, 119, 128, 137, 137, 152, 310, 313, 320, 321, 497, 501, 511, 514, 889, 900, 904, 916], "ζ = 1/4*": [10, 12, 25, 29, 33, 36, 40, 41, 42, 45, 52, 54, 78, 81, 85, 85, 91, 93, 107, 120, 126, 130, 144, 154, 310, 314, 320, 320, 497, 500, 511, 513, 892, 900, 906, 915], "ζ = 1/2": [18, 18, 27, 27, 38, 38, 41, 41, 43, 43, 53, 53, 80, 80, 83, 83, 91, 91, 116, 116, 123, 123, 153, 153, 312, 312, 319, 319, 499, 499, 512, 512, 897, 897, 911, 911]}}, "density_of_states": {"bin_width_cm-1": 50, "percent_of_modes": [27, 20, 17, 3, 0, 0, 11, 0, 0, 3, 8, 0, 0, 0, 0, 0, 0, 6, 5]}, "mean_frequency_cm-1": 241, "mean_frequency_by_element_cm-1": {"Tl": 43, "C": 673, "S": 229}, "debye_temperature_of_the_mean_frequency_K": 463, "widest_gap_cm-1": 373, "branch_groups": [{"branches": 12, "range_cm-1": [0, 69], "kinetic_energy_percent": {"Tl": 93}}, {"branches": 12, "range_cm-1": [77, 160], "kinetic_energy_percent": {"S": 88}}, {"branches": 4, "range_cm-1": [308, 321], "kinetic_energy_percent": {"S": 95}}, {"branches": 2, "range_cm-1": [494, 504], "kinetic_energy_percent": {"C": 90}}, {"branches": 2, "range_cm-1": [510, 514], "kinetic_energy_percent": {"S": 100}}, {"branches": 4, "range_cm-1": [887, 919], "kinetic_energy_percent": {"C": 83, "S": 17}}], "zero_point_energy_meV_per_atom": 44.8, "vibrational_free_energy_meV_per_atom": {"50 K": 43, "100 K": 35, "200 K": 8, "298 K": -29, "600 K": -180, "1000 K": -436}, "vibrational_entropy_J_per_K_mol_atoms": {"50 K": 10.1, "100 K": 19.5, "200 K": 31.6, "298 K": 39.6, "600 K": 55.3, "1000 K": 67.6}, "isochoric_heat_capacity_J_per_K_mol_atoms": {"50 K": 11.3, "100 K": 15.5, "200 K": 19.2, "298 K": 21.1, "600 K": 23.6, "1000 K": 24.4}, "isochoric_specific_heat_at_298_K_J_per_g_K": 0.245, "mean_on_site_force_constant_N_per_m": {"Tl": 28, "C": 376, "S": 171}, "rms_displacement_along_one_axis_at_298_K_Å": {"Tl": 0.192, "C": 0.146, "S": 0.17}, "rms_displacement_along_one_axis_at_0_K_Å": {"Tl": 0.048, "C": 0.062, "S": 0.064}, "rms_displacement_by_axis_at_298_K_Å": {"Tl": {"a": 0.194, "b": 0.203, "c": 0.18}, "C": {"a": 0.138, "b": 0.153, "c": 0.146}, "S": {"a": 0.191, "b": 0.161, "c": 0.17}}}, "measured": ["Measured on Tl2CS3 (phase not stated): heat capacity 136.5 J/(mol K) (298 K).", "Measured on Tl2CS3 (phase not stated): heat capacity 22.75 J/(K·mol of atoms) (298 K)."], "ground_state": {"method": "r²SCAN+rVV10", "program": "dft", "energy_above_hull_meV_per_atom": 90, "magnetic_order": "none"}, "notes_on_the_results": {"notes": ["The zone's boundary is listed only where a wave doubles the cell. The softest mode there has 89% of its kinetic energy on Tl. Tl moves furthest."]}, "run_times": {"this_property": ["r²SCAN+rVV10 single point (12 atoms, 96 k-points): 9 s on 4 vCPUs (AMD EPYC).", "r²SCAN+rVV10 single point, 84 runs: from 7 s (12 atoms, 96 k-points) to 25 s (24 atoms, 48 k-points) on 16 vCPUs, summing to 20 min.", "r²SCAN DFPT permittivity and Born charges with their ground state (12 atoms, 60 k-points, further k-points of its own for the field's response): 17 s on 16 vCPUs (AMD EPYC).", "phonopy, phonon spectrum and thermal properties from given force constants (12 atoms): 11 s on 4 vCPUs (Intel Xeon).", "phonopy, phonon density of states from given force constants (12 atoms): 6 s on 4 vCPUs (Intel Xeon).", "phonopy, phonon dispersion from given force constants (12 atoms): 3 s on 4 vCPUs (Intel Xeon).", "Together these used 5.5 vCPU-hours."]}}